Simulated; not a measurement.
{"formula": "SrGaGeH", "space_group": "P3m1", "property": "band gap under pressure", "method": {"name": "r²SCAN, from cells of slightly less and more volume with the shape and atoms relaxed, at 0 K", "program": "dft", "known_error": "In our tests of r²SCAN on nine mostly stiff crystals without moments, the gap's dE/d ln V was on average 1.0 eV from the measured one and its dE/dP 7 meV per GPa, though a soft crystal's error per GPa can be many times that."}, "caution": "Some of these results are doubtful; see the notes after them.", "values": {"gap_slope_with_pressure_meV_per_GPa": null, "gap_slope_with_log_volume_eV": null, "least_direct_gap_slope_with_log_volume_eV": null, "hydrostatic_bulk_modulus_GPa": 50.3}, "structure": {"cell": {"a": 4.212, "c": 4.993}, "sites": [["Sr", "1a", 0, 0, 0], ["Ga", "1b", "1/3", "2/3", 0.4447], ["Ge", "1c", "2/3", "1/3", 0.562], ["H", "1b", "1/3", "2/3", 0.0981]], "relaxed_in": "r²SCAN", "starting_structure": "a calculated one from the Materials Project"}, "ground_state": {"method": "r²SCAN", "program": "dft", "energy_above_hull_meV_per_atom": 0, "band_gap_eV": 0.85, "magnetic_order": "none"}, "notes_on_the_results": {"notes": ["With 2% less and more volume (steps of 0.02 in ln V), and the shape and atoms relaxed, the pressure changes by +1.05 and −0.97 GPa, which is a bulk modulus of 50.3 GPa. Each 1% of volume changes a by 0.22% and c by 0.55%.", "The r²SCAN gap changes by −34 meV when squeezed and by +17 meV when stretched. Those make no single slope. The squeezed side alone gives a dE/d ln V of 1.71 eV and the stretched side 0.86, and neither counts as a result.", "The least direct gap changes by +59 meV when squeezed and by −77 meV when stretched. Those make no single slope. The squeezed side alone gives a dE/d ln V of −2.96 eV and the stretched side −3.85, and neither counts as a result.", "The remaining notes are on the crystal's structure and ground state.", "At its size, the gap in r²SCAN is typically 20 to 40% too narrow, by our tests, and can be under half the real one."]}, "run_times": {"this_property": ["r²SCAN relaxation in a fixed cell, 5 runs (4 atoms, 486 k-points): from 10 s (1 step) to 21 s (5 steps) on 4 vCPUs (AMD EPYC), summing to 67 s.", "r²SCAN single point with band energies, 3 runs (4 atoms): from 7 s (288 k-points, bands at 38 k-points) to 9 s (448 k-points, bands at 39 k-points) on 4 vCPUs (AMD EPYC), summing to 24 s.", "Together these used 6.1 vCPU-minutes."]}}